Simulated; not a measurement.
{"formula": "LaPdCu2", "space_group": "Cmcm", "property": "electric field gradients and quadrupole couplings", "method": {"name": "r²SCAN", "program": "our DFT code", "known_error": "In our tests on 74 crystals, 83 quadrupole couplings of various elements lay typically 10% from the measured ones, and within 25% four times in five, though small ones can be far off."}, "notes": ["The gradients are for atoms at rest. Vzz is the tensor's principal value of largest size. A coupling is the size of eQVzz/h, for the isotope's tabulated quadrupole moment Q (Stone, IAEA, INDC(NDS)-0833, 2021).", "The gradient at Pd is what is left of large parts that cancel. In our repeats of gradients over 0.3 × 10²¹ V/m² that passed our other checks, our DFT code's and VASP's sizes differed by over a quarter at 3 of 36 sites of Pd and 12 of 55 of Pt."], "caution": "Some of these results are doubtful; see the notes after them.", "structure": {"cell": {"a": 4.401, "b": 9.954, "c": 6.737}, "sites": [["La", "4c", 0, 0.0897, 0.25], ["Pd", "4c", 0, 0.7968, 0.25], ["Cu", "8f", 0, 0.38, 0.0662]], "relaxed_in": "r²SCAN", "starting_structure": "a calculated one from the Alexandria database"}, "values": {"sites": {"La": {"Vzz_1e21_V_per_m2": 5.18, "asymmetry": 0.16, "isotope": "139La", "quadrupole_coupling_size_MHz": 25.8, "highest_NQR_line_MHz": 5.51}, "Pd": {"Vzz_1e21_V_per_m2": 10.8, "asymmetry": 0.17, "isotope": "105Pd", "quadrupole_coupling_size_MHz": 172, "highest_NQR_line_MHz": 51.3}, "Cu": {"Vzz_1e21_V_per_m2": -1.05, "asymmetry": 0.28, "Vzz_axis": "towards a neighbouring Cu", "isotope": "63Cu", "quadrupole_coupling_size_MHz": 5.58, "highest_NQR_line_MHz": 2.82}}}, "ground_state": {"method": "r²SCAN", "program": "our DFT code", "energy_above_hull_meV_per_atom": 58, "magnetic_order": "none"}, "notes_on_the_results": {"notes": ["By Löwdin's projections, Cu's d orbitals hold 9.75 electrons, and dxy + dx²−y² − (dxz + dyz)/2 − dz² is −0.01, with z along the axis of Vzz. These counts move charge from anions to cations, so they compare only between sites with like neighbours, and to about 0.03 electron. A positive imbalance makes Vzz more positive, but uneven p orbitals, which aren't counted, often outweigh it.", "At La and Pd, a coarser mesh of k-points may change the gradient by up to a quarter, or by 0.04 × 10²¹ V/m² where it is small."]}, "run_times": {"this_property": ["Our DFT code, r²SCAN single point with electric field gradients, 2 runs (8 atoms): 14 s (1,350 k-points) and 22 s (2,880 k-points) on 16 vCPUs (AMD EPYC).", "Our DFT code, r²SCAN single point (8 atoms, 600 k-points): 44 s on 4 vCPUs (AMD EPYC).", "Together these used 13 vCPU-minutes."]}}